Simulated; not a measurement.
{"formula": "HfFeAl4", "space_group": "Pmma", "property": "orbital make-up of the electronic states", "method": {"name": "r²SCAN, with Löwdin's projections of the states", "program": "our DFT code", "known_error": "In our tests on 61 crystals, our DFT code and VASP agreed within 0.05 eV on a centre and 1 point on a share nine times in ten, but another choice of orbitals often changes a share by 10 to 60% of itself, and typically moves a centre by 0.1 eV, or by 0.3 for an early metal's d and 0.7 for a metal's p."}, "notes": ["Our DFT code projects the states on free atoms' orbitals, made orthogonal by Löwdin's method, and our own script averages over energy, so counts and shares are approximate.", "A shell's centre is the mean energy of the middle 80% of its filled states, over all its element's atoms, and its marks are the means around their 10% and 90% points. Its count includes its share of the bonds, so a formally empty shell has one too.", "Energies are from the Fermi level, and states are counted down to −12 eV, or −17 for Hf 5d and Al 3p. A shell may have gaps between its marks, so its centre is a mean and needn't be a level. Weight in a distant band can pull a mark far out, and the centre too.", "Densities of states are of both spins, and are converged to about 5%, except beside narrow peaks and in dips. Those at the Fermi level are averaged over about 0.1 eV, so beside a steep edge they take in its tail.", "The rest of the states lies in shells that aren't named, such as most elements' outer s, or in no orbital, as between the atoms. Most metals' empty p shells aren't projected on, so their neighbours' counts and shares take in part of that weight.", "These states are calculated without spin–orbit coupling, which would split Hf 5d.", "The remaining notes are on the crystal's structure and ground state.", "r²SCAN puts the magnetic metals Cr, Fe and Co too low in energy beside many of their compounds, so one that has been made can seem unstable, most of all where that element is among its competing phases.", "r²SCAN can give a metal moments that are too large, or that the real one lacks, and can choose the wrong order."], "values": {"filled_shells": {"Hf 5d": {"electrons_per_atom": 3.1, "centre_eV": -2.69, "lower_mark_eV": -5.9, "upper_mark_eV": -0.7}, "Fe 3d": {"electrons_per_atom": 7.2, "centre_eV": -2.01, "lower_mark_eV": -3.7, "upper_mark_eV": -0.8}, "Al 3p": {"electrons_per_atom": 2.2, "centre_eV": -4.18, "lower_mark_eV": -8.3, "upper_mark_eV": -1.2}}, "states_at_the_fermi_level_per_eV_per_atom": 0.35, "mean_states_per_eV_per_atom_in_ranges_from_the_fermi_level": {"−1.5 to 0 eV": 0.51, "−0.3 to 0 eV": 0.23, "0 to 0.3 eV": 0.49, "0 to 1.5 eV": 0.55}, "shares_at_the_fermi_level_percent": {"Hf 5d": 36, "Fe 3d": 29, "Al 3p": 23, "the rest": 12}, "states_at_the_fermi_level_per_eV_per_atom_of_its_element": {"Hf 5d": 0.76, "Fe 3d": 0.62, "Al 3p": 0.12}}, "structure": {"cell": {"a": 7.428, "b": 3.916, "c": 6.446}, "sites": [["Hf", "2e", 0.25, 0, 0.3882], ["Fe", "2e", 0.25, 0, 0.7891], ["Al", "2a", 0, 0, 0], ["Al", "2f", 0.25, 0.5, 0.0456], ["Al", "4j", 0.0652, 0.5, 0.6868]], "relaxed_in": "r²SCAN", "starting_structure": "a calculated one from the Alexandria database"}, "ground_state": {"method": "r²SCAN", "program": "our DFT code", "energy_above_hull_meV_per_atom": 141, "magnetic_order": "antiferromagnetic"}, "notes_on_the_results": {"notes": ["Within 1.5 eV of the Fermi level the density of states, per eV and atom and averaged over about 0.1 eV, is highest (0.87) at −1.30 eV. Within 1.5 eV of the Fermi level it is lowest (0.20) at −0.20 eV."]}, "run_times": {"this_property": ["Our DFT code, r²SCAN single point with density of states (24 atoms, 150 k-points, 810-point k-mesh for the density of states, spin-polarised): 49 s on 16 vCPUs (AMD EPYC)."]}}